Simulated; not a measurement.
{"material": "amorphous Ta₀.₇Ho₀.₃O₂.₂ on Ge", "family": "amorphous insulators on silicon, germanium and other cubic channels", "design": {"channel": "Ge", "host": "Ta", "guest": "Ho", "share": 0.3, "nitrogen": 0}, "what": "one periodic stack of amorphous Ta₀.₇Ho₀.₃O₂.₂ and Ge(001), with two interfaces", "formula": "Ho12Ta28Ge88O104", "method": "A stack is periodic, with two abrupt interfaces on Ge(001), and has no native oxide, interlayer, hydrogen or fixed charge. The insulator has just enough extra anions to take the electrons of the faces' cut bonds. The insulator was melted and quenched between the faces by the learned potential PET-MAD, with every mass set to 25 u, under restraints that keep the channel whole, its back bonds free of anions, the anions apart and the film unpolarised. Then r²SCAN relaxed it for up to about eight steps at one k-point, with the channel's inner planes held, and lined up the two sides by the potentials at their atoms. The insulator's edges are medians over 6 cells of the glass alone, which PET-MAD quenched and r²SCAN relaxed. They are from PBE0 with 1/ε∞ of exact exchange, in one snapshot of PET-MAD's zero-point and 300 K vibrations. The channel's edges are HSE06's at r²SCAN's lattice, with the valence edge raised as spin–orbit coupling raises r²SCAN's. The code is our DFT code, but for the channel's lattice and spin–orbit shift and the glass's ε∞, which are VASP's.", "check_against_measurements": {"summary": "This method failed its check, against internal photoemission from one group on 12 channels and photoemission from seven groups on silicon. Between channels, a change in the insulator's conduction edge over the channel's valence edge was 0.68 eV off (root mean square), where 0.5 was allowed and predicting no change gives 0.70. A change of insulator was 0.69 eV off for electrons, against 0.64, and 0.87 for holes, against 0.92. Without silica, both were about twice as far off as predicting no change. Against internal photoemission, the conduction edges of insulators other than silica lay 0.5 eV too low on silicon, on average, and 0.5 eV too high on germanium. Barriers for holes were 0.7 eV too high on average, and Al₂O₃'s and HfO₂'s on silicon 0.9 to 2.3 eV too high. Nine of the alloy channels weren't compared, SiGe among them. The channel's gap, which the barrier for electrons subtracts, is unchecked, as are the density, the permittivity and the bonds.", "properties": {}}, "known_limit": "Where our DFT code holds a lanthanide's 4f shell in the core, it uses pslibrary's PAW files with an added f projector. That projector was set by agreement with VASP, so a repeat in VASP isn't wholly independent.", "caveats": ["The potential feels no long-range field, and it sets where the ions near the interface end up, and so the interface's dipole. Melting eight pairs again in r²SCAN moved their mean barriers by up to 0.7 eV, and the standard errors leave that out.", "A stack has a gap if r²SCAN gives it over 0.3 eV at its one k-point. The others are averaged in, and the mean is unsound if they are the majority.", "The learned potential treated Ho as Y. DFT has Ho with its 4f shell in the core, so the edges leave out any 4f levels.", "By our own rule, a cell is partly crystallised if its cations' strongest Bragg peak is over half a perfect crystal's. Glassy ones have 0.15 to 0.4 of it, and some lie between.", "The hybrid's gaps of these glasses can miss those of real films by about 2 eV either way. Silica's is 9.9 eV against a measured 8.9 (Afanas'ev and Stesmans, 2000)."], "this_stack": {"electron_barrier_ev": 1.677, "hole_barrier_ev": 3.471, "r2scan_gap_at_one_k_point_ev": 0.724}, "mean_of_all_stacks": {"electron_barrier_ev": 1.82, "hole_barrier_ev": 3.329, "percent_with_a_gap": 100.0}, "partly_crystallised": false, "strongest_bragg_peak_of_the_cations": 0.275, "mean_atom_of_the_channel_faces": {"bonds_to_insulator_anions": 2.188, "bonds_to_insulator_cations": 0.0, "bonds_along_the_face": 0.0, "share_with_under_four_bonds": 0.0}, "largest_force_left_ev_angstrom": 0.086, "quench_ps": 13.8, "structure_from_learned_potential": {"lattice_angstrom": [[11.361, 0.0, 0.0], [0.0, 11.361, 0.0], [0.0, 0.0, 34.339]], "sites_fractional": [["Ge", 0.051, 0.0614, 0.4178], ["Ge", 0.2539, 0.2627, 0.4049], ["Ge", 0.9786, 0.4855, 0.4176], ["Ge", 0.2697, 0.7817, 0.4163], ["Ge", 0.4854, 0.9857, 0.4167], ["Ge", 0.764, 0.2822, 0.4147], ["Ge", 0.4497, 0.4727, 0.4163], ["Ge", 0.7542, 0.7546, 0.4111], ["Ge", 0.1163, 0.3862, 0.3709], ["Ge", 0.3814, 0.1249, 0.3719], ["Ge", 0.1285, 0.8925, 0.3759], ["Ge", 0.3646, 0.6299, 0.3742], ["Ge", 0.6155, 0.3836, 0.3753], ["Ge", 0.8803, 0.1356, 0.3769], ["Ge", 0.6257, 0.883, 0.373], ["Ge", 0.8739, 0.619, 0.3728], ["Ge", 0.9989, 0.252, 0.331], ["Ge", 0.253, 0.0023, 0.3309], ["Ge", 0.0021, 0.7549, 0.3344], ["Ge", 0.248, 0.5047, 0.331], ["Ge", 0.5047, 0.2518, 0.3318], ["Ge", 0.7563, 0.0061, 0.3333], ["Ge", 0.5008, 0.7499, 0.3328], ["Ge", 0.7459, 0.5, 0.3315], ["Ge", 0.125, 0.125, 0.2895], ["Ge", 0.375, 0.375, 0.2895], ["Ge", 0.125, 0.625, 0.2895], ["Ge", 0.375, 0.875, 0.2895], ["Ge", 0.625, 0.125, 0.2895], ["Ge", 0.875, 0.375, 0.2895], ["Ge", 0.625, 0.625, 0.2895], ["Ge", 0.875, 0.875, 0.2895], ["Ge", 0.0, 0.0, 0.2481], ["Ge", 0.25, 0.25, 0.2481], ["Ge", 0.0, 0.5, 0.2481], ["Ge", 0.25, 0.75, 0.2481], ["Ge", 0.5, 0.0, 0.2481], ["Ge", 0.75, 0.25, 0.2481], ["Ge", 0.5, 0.5, 0.2481], ["Ge", 0.75, 0.75, 0.2481], ["Ge", 0.125, 0.375, 0.2068], ["Ge", 0.375, 0.125, 0.2068], ["Ge", 0.125, 0.875, 0.2068], ["Ge", 0.375, 0.625, 0.2068], ["Ge", 0.625, 0.375, 0.2068], ["Ge", 0.875, 0.125, 0.2068], ["Ge", 0.625, 0.875, 0.2068], ["Ge", 0.875, 0.625, 0.2068], ["Ge", 0.0, 0.25, 0.1654], ["Ge", 0.25, 0.0, 0.1654], ["Ge", 0.0, 0.75, 0.1654], ["Ge", 0.25, 0.5, 0.1654], ["Ge", 0.5, 0.25, 0.1654], ["Ge", 0.75, 0.0, 0.1654], ["Ge", 0.5, 0.75, 0.1654], ["Ge", 0.75, 0.5, 0.1654], ["Ge", 0.125, 0.125, 0.1241], ["Ge", 0.375, 0.375, 0.1241], ["Ge", 0.125, 0.625, 0.1241], ["Ge", 0.375, 0.875, 0.1241], ["Ge", 0.625, 0.125, 0.1241], ["Ge", 0.875, 0.375, 0.1241], ["Ge", 0.625, 0.625, 0.1241], ["Ge", 0.875, 0.875, 0.1241], ["Ge", 0.9976, 0.0007, 0.0801], ["Ge", 0.2562, 0.2433, 0.0826], ["Ge", 0.0009, 0.4978, 0.0848], ["Ge", 0.2561, 0.7504, 0.0814], ["Ge", 0.5023, 0.9954, 0.0789], ["Ge", 0.7514, 0.2451, 0.0835], ["Ge", 0.5039, 0.4924, 0.0822], ["Ge", 0.7486, 0.7551, 0.0814], ["Ge", 0.1178, 0.3659, 0.0452], ["Ge", 0.3863, 0.1318, 0.0387], ["Ge", 0.1326, 0.8772, 0.0396], ["Ge", 0.3874, 0.6223, 0.0408], ["Ge", 0.6228, 0.3576, 0.0409], ["Ge", 0.8784, 0.1396, 0.0385], ["Ge", 0.6315, 0.8684, 0.0329], ["Ge", 0.884, 0.6302, 0.0455], ["Ge", 0.9799, 0.2979, 0.9896], ["Ge", 0.234, 0.0246, 0.9965], ["Ge", 0.0305, 0.7203, 0.001], ["Ge", 0.2377, 0.5044, 0.0089], ["Ge", 0.5428, 0.2384, 0.9798], ["Ge", 0.7447, 0.0227, 0.9939], ["Ge", 0.5428, 0.691, 0.9931], ["Ge", 0.7627, 0.4926, 0.0094], ["Ta", 0.5938, 0.6247, 0.803], ["O", 0.9574, 0.9331, 0.8886], ["O", 0.3422, 0.5029, 0.8367], ["O", 0.7734, 0.0895, 0.714], ["O", 0.0026, 0.9622, 0.7377], ["Ta", 0.5659, 0.6557, 0.4909], ["O", 0.4192, 0.879, 0.8959], ["O", 0.8093, 0.8172, 0.7485], ["Ho", 0.2968, 0.6682, 0.7959], ["O", 0.765, 0.3461, 0.7666], ["Ho", 0.1999, 0.9829, 0.7558], ["O", 0.1301, 0.7971, 0.7784], ["Ta", 0.5149, 0.7401, 0.8948], ["O", 0.7104, 0.0346, 0.7899], ["O", 0.0299, 0.1335, 0.8866], ["O", 0.8248, 0.4927, 0.8205], ["O", 0.9311, 0.6468, 0.7793], ["O", 0.5924, 0.4661, 0.8186], ["O", 0.4264, 0.7652, 0.6061], ["O", 0.8378, 0.9619, 0.9546], ["Ta", 0.6427, 0.713, 0.7114], ["O", 0.693, 0.2431, 0.4589], ["Ho", 0.2464, 0.1588, 0.8381], ["Ta", 0.678, 0.4739, 0.9183], ["O", 0.4954, 0.0395, 0.7502], ["O", 0.2483, 0.3094, 0.8891], ["O", 0.674, 0.8044, 0.5914], ["O", 0.61, 0.3501, 0.9492], ["O", 0.2312, 0.9501, 0.6944], ["O", 0.9266, 0.2416, 0.6729], ["O", 0.4706, 0.7074, 0.9478], ["O", 0.7752, 0.0539, 0.8692], ["O", 0.8481, 0.2776, 0.5859], ["O", 0.413, 0.2047, 0.9472], ["O", 0.0077, 0.2026, 0.7447], ["Ta", 0.8837, 0.9209, 0.4789], ["O", 0.2698, 0.0791, 0.8971], ["O", 0.4011, 0.2659, 0.8243], ["Ta", 0.6358, 0.0759, 0.8458], ["O", 0.6745, 0.7177, 0.4555], ["O", 0.4368, 0.4279, 0.6658], ["O", 0.5262, 0.1686, 0.601], ["O", 0.7472, 0.0671, 0.6112], ["O", 0.5368, 0.1996, 0.6901], ["O", 0.3514, 0.8245, 0.7602], ["O", 0.0912, 0.2004, 0.6107], ["Ho", 0.0109, 0.5342, 0.9292], ["O", 0.6574, 0.5764, 0.977], ["O", 0.8918, 0.5034, 0.705], ["O", 0.658, 0.5618, 0.683], ["O", 0.724, 0.804, 0.6772], ["Ta", 0.9746, 0.5767, 0.831], ["O", 0.0275, 0.7144, 0.7073], ["O", 0.3124, 0.1736, 0.6588], ["O", 0.0279, 0.541, 0.4608], ["O", 0.6261, 0.105, 0.9708], ["O", 0.09, 0.3577, 0.9518], ["Ta", 0.7694, 0.3309, 0.8263], ["O", 0.459, 0.5889, 0.7726], ["O", 0.2075, 0.8921, 0.6124], ["O", 0.4867, 0.7604, 0.5235], ["O", 0.0192, 0.4488, 0.6281], ["Ta", 0.4031, 0.0305, 0.9191], ["O", 0.3161, 0.4166, 0.9724], ["O", 0.1619, 0.1646, 0.4326], ["O", 0.1906, 0.542, 0.9032], ["O", 0.9688, 0.0118, 0.6618], ["O", 0.9985, 0.4328, 0.773], ["Ta", 0.7446, 0.8686, 0.7955], ["Ho", 0.846, 0.7845, 0.9093], ["Ho", 0.6342, 0.1797, 0.7471], ["O", 0.238, 0.1867, 0.754], ["O", 0.5303, 0.0953, 0.8872], ["Ho", 0.3484, 0.8162, 0.664], ["O", 0.0875, 0.0559, 0.814], ["O", 0.4844, 0.5382, 0.4629], ["O", 0.5055, 0.3288, 0.7525], ["Ta", 0.4617, 0.9229, 0.7839], ["O", 0.0105, 0.0204, 0.4661], ["O", 0.1469, 0.6771, 0.5586], ["Ta", 0.9688, 0.2952, 0.6234], ["O", 0.1396, 0.5799, 0.8204], ["O", 0.1263, 0.5959, 0.9855], ["O", 0.9665, 0.7857, 0.6129], ["O", 0.5927, 0.7974, 0.7658], ["O", 0.6611, 0.3395, 0.6258], ["O", 0.8943, 0.9083, 0.816], ["O", 0.5579, 0.5659, 0.6039], ["O", 0.3491, 0.3609, 0.4321], ["O", 0.9335, 0.185, 0.9562], ["O", 0.9557, 0.8076, 0.5089], ["Ta", 0.6761, 0.095, 0.4844], ["Ho", 0.1579, 0.0469, 0.6449], ["O", 0.8679, 0.3843, 0.4327], ["O", 0.5327, 0.0379, 0.4638], ["Ta", 0.4331, 0.398, 0.7966], ["Ho", 0.0873, 0.6761, 0.4987], ["Ta", 0.6935, 0.2008, 0.5889], ["O", 0.8835, 0.2142, 0.8279], ["O", 0.0151, 0.4506, 0.8665], ["Ta", 0.1982, 0.4515, 0.8592], ["O", 0.6559, 0.8051, 0.9033], ["O", 0.3931, 0.8688, 0.4317], ["Ho", 0.8106, 0.8897, 0.6287], ["Ho", 0.3567, 0.3103, 0.7096], ["O", 0.8757, 0.8254, 0.4331], ["O", 0.2158, 0.7353, 0.4602], ["O", 0.1046, 0.9795, 0.9602], ["O", 0.9659, 0.7222, 0.9543], ["Ta", 0.1264, 0.3149, 0.7604], ["O", 0.1942, 0.1721, 0.9776], ["O", 0.7725, 0.0306, 0.4454], ["O", 0.7311, 0.3656, 0.8794], ["O", 0.1891, 0.6678, 0.6476], ["Ta", 0.1233, 0.7513, 0.6055], ["O", 0.9599, 0.6849, 0.8692], ["O", 0.8122, 0.5691, 0.9171], ["O", 0.7685, 0.978, 0.515], ["O", 0.157, 0.3838, 0.7094], ["O", 0.4692, 0.9633, 0.6551], ["O", 0.5748, 0.9239, 0.8299], ["O", 0.6382, 0.5947, 0.5324], ["Ta", 0.8491, 0.4924, 0.755], ["Ta", 0.982, 0.0421, 0.9329], ["O", 0.6671, 0.1777, 0.5353], ["Ta", 0.9885, 0.7936, 0.7504], ["O", 0.3383, 0.002, 0.81], ["Ta", 0.9295, 0.1001, 0.7071], ["Ta", 0.4659, 0.1213, 0.6494], ["Ta", 0.5804, 0.4684, 0.6461], ["O", 0.4922, 0.7291, 0.6959], ["O", 0.3535, 0.9684, 0.9678], ["Ta", 0.9529, 0.0554, 0.8439], ["O", 0.7017, 0.5968, 0.7569], ["Ho", 0.0716, 0.5368, 0.6805], ["O", 0.2943, 0.4179, 0.7647], ["O", 0.8759, 0.4205, 0.9775], ["O", 0.7159, 0.7287, 0.8268], ["O", 0.4727, 0.7079, 0.838], ["O", 0.6364, 0.2256, 0.8192], ["O", 0.5674, 0.5674, 0.8948], ["Ta", 0.2507, 0.2909, 0.9444], ["O", 0.1534, 0.3205, 0.8176], ["Ta", 0.549, 0.7162, 0.577]]}, "structure_after_r2scan": {"lattice_angstrom": [[11.361, 0.0, 0.0], [0.0, 11.361, 0.0], [0.0, 0.0, 34.339]], "sites_fractional": [["Ge", 0.053, 0.0595, 0.4159], ["Ge", 0.2545, 0.2595, 0.4032], ["Ge", 0.9793, 0.4828, 0.4147], ["Ge", 0.2696, 0.7763, 0.4156], ["Ge", 0.4828, 0.9814, 0.4147], ["Ge", 0.7679, 0.2781, 0.4131], ["Ge", 0.4512, 0.4675, 0.4139], ["Ge", 0.7585, 0.7555, 0.4101], ["Ge", 0.1183, 0.3841, 0.3697], ["Ge", 0.3801, 0.1212, 0.3707], ["Ge", 0.1295, 0.8889, 0.3761], ["Ge", 0.3651, 0.6264, 0.3738], ["Ge", 0.6162, 0.3774, 0.3749], ["Ge", 0.8821, 0.1326, 0.3763], ["Ge", 0.6281, 0.8824, 0.3731], ["Ge", 0.8721, 0.617, 0.3718], ["Ge", 0.9987, 0.2512, 0.3302], ["Ge", 0.251, 0.9996, 0.33], ["Ge", 0.0012, 0.7539, 0.3336], ["Ge", 0.2484, 0.5039, 0.3298], ["Ge", 0.5035, 0.2492, 0.3308], ["Ge", 0.7566, 0.0054, 0.3324], ["Ge", 0.5013, 0.7493, 0.3325], ["Ge", 0.7443, 0.4975, 0.3308], ["Ge", 0.125, 0.125, 0.2895], ["Ge", 0.375, 0.375, 0.2895], ["Ge", 0.125, 0.625, 0.2895], ["Ge", 0.375, 0.875, 0.2895], ["Ge", 0.625, 0.125, 0.2895], ["Ge", 0.875, 0.375, 0.2895], ["Ge", 0.625, 0.625, 0.2895], ["Ge", 0.875, 0.875, 0.2895], ["Ge", 0.0, 0.0, 0.2481], ["Ge", 0.25, 0.25, 0.2481], ["Ge", 0.0, 0.5, 0.2481], ["Ge", 0.25, 0.75, 0.2481], ["Ge", 0.5, 0.0, 0.2481], ["Ge", 0.75, 0.25, 0.2481], ["Ge", 0.5, 0.5, 0.2481], ["Ge", 0.75, 0.75, 0.2481], ["Ge", 0.125, 0.375, 0.2068], ["Ge", 0.375, 0.125, 0.2068], ["Ge", 0.125, 0.875, 0.2068], ["Ge", 0.375, 0.625, 0.2068], ["Ge", 0.625, 0.375, 0.2068], ["Ge", 0.875, 0.125, 0.2068], ["Ge", 0.625, 0.875, 0.2068], ["Ge", 0.875, 0.625, 0.2068], ["Ge", 0.0, 0.25, 0.1654], ["Ge", 0.25, 0.0, 0.1654], ["Ge", 0.0, 0.75, 0.1654], ["Ge", 0.25, 0.5, 0.1654], ["Ge", 0.5, 0.25, 0.1654], ["Ge", 0.75, 0.0, 0.1654], ["Ge", 0.5, 0.75, 0.1654], ["Ge", 0.75, 0.5, 0.1654], ["Ge", 0.125, 0.125, 0.1241], ["Ge", 0.375, 0.375, 0.1241], ["Ge", 0.125, 0.625, 0.1241], ["Ge", 0.375, 0.875, 0.1241], ["Ge", 0.625, 0.125, 0.1241], ["Ge", 0.875, 0.375, 0.1241], ["Ge", 0.625, 0.625, 0.1241], ["Ge", 0.875, 0.875, 0.1241], ["Ge", 0.9964, 0.0004, 0.0801], ["Ge", 0.2542, 0.2459, 0.0823], ["Ge", 0.9997, 0.4988, 0.0849], ["Ge", 0.2541, 0.7517, 0.0812], ["Ge", 0.4995, 0.9971, 0.0787], ["Ge", 0.7495, 0.2466, 0.0834], ["Ge", 0.5028, 0.493, 0.0822], ["Ge", 0.7481, 0.7556, 0.082], ["Ge", 0.1148, 0.3671, 0.0443], ["Ge", 0.3821, 0.1334, 0.0371], ["Ge", 0.1277, 0.8755, 0.0381], ["Ge", 0.3833, 0.6209, 0.0404], ["Ge", 0.6205, 0.3587, 0.0402], ["Ge", 0.8756, 0.139, 0.0384], ["Ge", 0.6288, 0.8679, 0.0333], ["Ge", 0.8807, 0.63, 0.0454], ["Ge", 0.9739, 0.297, 0.9904], ["Ge", 0.2292, 0.0274, 0.9979], ["Ge", 0.0245, 0.717, 0.0003], ["Ge", 0.2323, 0.5059, 0.0083], ["Ge", 0.5296, 0.2355, 0.9822], ["Ge", 0.737, 0.024, 0.9955], ["Ge", 0.5382, 0.6915, 0.9938], ["Ge", 0.7578, 0.495, 0.01], ["Ta", 0.5718, 0.6176, 0.8014], ["O", 0.9416, 0.9329, 0.889], ["O", 0.3193, 0.4927, 0.8341], ["O", 0.753, 0.0796, 0.7136], ["O", 0.9889, 0.9527, 0.736], ["Ta", 0.5707, 0.6512, 0.4884], ["O", 0.409, 0.8772, 0.8955], ["O", 0.7975, 0.8157, 0.7479], ["Ho", 0.2794, 0.6638, 0.7977], ["O", 0.7435, 0.3395, 0.7647], ["Ho", 0.1836, 0.9711, 0.7543], ["O", 0.1114, 0.7869, 0.777], ["Ta", 0.5057, 0.7401, 0.8943], ["O", 0.6842, 0.0254, 0.7884], ["O", 0.015, 0.1322, 0.8854], ["O", 0.8078, 0.485, 0.8179], ["O", 0.9114, 0.6383, 0.7773], ["O", 0.5713, 0.4572, 0.8162], ["O", 0.4061, 0.7477, 0.6031], ["O", 0.8273, 0.9613, 0.9556], ["Ta", 0.6078, 0.6968, 0.7094], ["O", 0.7054, 0.2338, 0.4585], ["Ho", 0.2225, 0.1509, 0.838], ["Ta", 0.663, 0.4698, 0.9183], ["O", 0.4721, 0.0324, 0.7504], ["O", 0.2276, 0.3033, 0.8877], ["O", 0.6557, 0.7859, 0.5922], ["O", 0.5957, 0.3495, 0.9501], ["O", 0.2111, 0.9343, 0.693], ["O", 0.9096, 0.226, 0.6706], ["O", 0.4688, 0.7128, 0.948], ["O", 0.7568, 0.0524, 0.8687], ["O", 0.8281, 0.2578, 0.5848], ["O", 0.4011, 0.2042, 0.9457], ["O", 0.9858, 0.1929, 0.7428], ["Ta", 0.8853, 0.9199, 0.4758], ["O", 0.2542, 0.0738, 0.8963], ["O", 0.3771, 0.2574, 0.8223], ["Ta", 0.6179, 0.0707, 0.8447], ["O", 0.684, 0.7224, 0.4561], ["O", 0.4144, 0.404, 0.6623], ["O", 0.5035, 0.1601, 0.6003], ["O", 0.7214, 0.0488, 0.6107], ["O", 0.5122, 0.1798, 0.6895], ["O", 0.331, 0.8192, 0.7625], ["O", 0.0712, 0.1801, 0.6084], ["Ho", 0.9973, 0.5286, 0.9299], ["O", 0.6508, 0.5779, 0.9774], ["O", 0.8666, 0.4952, 0.7021], ["O", 0.6264, 0.5489, 0.6803], ["O", 0.6933, 0.7918, 0.6778], ["Ta", 0.9535, 0.5736, 0.8301], ["O", 0.0102, 0.7002, 0.7052], ["O", 0.2871, 0.1586, 0.6574], ["O", 0.0296, 0.5383, 0.458], ["O", 0.6198, 0.1066, 0.9721], ["O", 0.0792, 0.3573, 0.9517], ["Ta", 0.746, 0.326, 0.8247], ["O", 0.4342, 0.5811, 0.7716], ["O", 0.1808, 0.8756, 0.6114], ["O", 0.4819, 0.7493, 0.5214], ["O", 0.0011, 0.4317, 0.6265], ["Ta", 0.3886, 0.0299, 0.9184], ["O", 0.3049, 0.4199, 0.9703], ["O", 0.1603, 0.1647, 0.4313], ["O", 0.1731, 0.536, 0.9011], ["O", 0.9459, 0.9962, 0.6609], ["O", 0.9799, 0.4245, 0.7683], ["Ta", 0.7269, 0.8609, 0.794], ["Ho", 0.8373, 0.7838, 0.9102], ["Ho", 0.612, 0.1686, 0.7458], ["O", 0.2153, 0.1727, 0.751], ["O", 0.5149, 0.0937, 0.8861], ["Ho", 0.3224, 0.8024, 0.6595], ["O", 0.0669, 0.0482, 0.8132], ["O", 0.4931, 0.5346, 0.4593], ["O", 0.4835, 0.3178, 0.7503], ["Ta", 0.4429, 0.9175, 0.7851], ["O", 0.0102, 0.0207, 0.4644], ["O", 0.1239, 0.6627, 0.5574], ["Ta", 0.9512, 0.2779, 0.621], ["O", 0.118, 0.5739, 0.8188], ["O", 0.1209, 0.5953, 0.9841], ["O", 0.9389, 0.7686, 0.6127], ["O", 0.5721, 0.7879, 0.7639], ["O", 0.6443, 0.3251, 0.625], ["O", 0.8687, 0.9051, 0.8179], ["O", 0.5311, 0.5452, 0.5994], ["O", 0.3512, 0.3562, 0.4304], ["O", 0.9244, 0.187, 0.9557], ["O", 0.9524, 0.8035, 0.5059], ["Ta", 0.6732, 0.0882, 0.4823], ["Ho", 0.1342, 0.0298, 0.6438], ["O", 0.8708, 0.3807, 0.4306], ["O", 0.5281, 0.0369, 0.4617], ["Ta", 0.4111, 0.3878, 0.7943], ["Ho", 0.0824, 0.672, 0.4959], ["Ta", 0.672, 0.1843, 0.5878], ["O", 0.8617, 0.2107, 0.8268], ["O", 0.9943, 0.4483, 0.8659], ["Ta", 0.1754, 0.4429, 0.8577], ["O", 0.6487, 0.8026, 0.9012], ["O", 0.3968, 0.8604, 0.4296], ["Ho", 0.7865, 0.8743, 0.6294], ["Ho", 0.3338, 0.2942, 0.7078], ["O", 0.8862, 0.8233, 0.4295], ["O", 0.2156, 0.7348, 0.4603], ["O", 0.0922, 0.9825, 0.9605], ["O", 0.9571, 0.7164, 0.9536], ["Ta", 0.1064, 0.3045, 0.7583], ["O", 0.1863, 0.1747, 0.9777], ["O", 0.7622, 0.0114, 0.4427], ["O", 0.7091, 0.3627, 0.8776], ["O", 0.1634, 0.6505, 0.6452], ["Ta", 0.0955, 0.7351, 0.6039], ["O", 0.9386, 0.6856, 0.867], ["O", 0.8006, 0.5596, 0.917], ["O", 0.7772, 0.9842, 0.5134], ["O", 0.138, 0.3708, 0.7068], ["O", 0.4401, 0.9489, 0.6505], ["O", 0.5574, 0.9152, 0.8306], ["O", 0.6365, 0.5888, 0.5309], ["Ta", 0.8284, 0.4842, 0.7527], ["Ta", 0.9696, 0.0429, 0.9336], ["O", 0.6465, 0.1638, 0.5345], ["Ta", 0.9727, 0.7824, 0.7478], ["O", 0.3196, 0.9985, 0.8105], ["Ta", 0.909, 0.088, 0.7061], ["Ta", 0.4407, 0.1078, 0.6476], ["Ta", 0.5555, 0.4517, 0.6426], ["O", 0.4571, 0.7158, 0.6944], ["O", 0.3432, 0.9679, 0.9671], ["Ta", 0.9342, 0.0532, 0.8442], ["O", 0.6777, 0.5875, 0.7544], ["Ho", 0.0489, 0.5204, 0.6785], ["O", 0.2728, 0.4025, 0.7622], ["O", 0.8711, 0.4221, 0.9788], ["O", 0.6955, 0.7177, 0.8239], ["O", 0.4534, 0.7008, 0.8371], ["O", 0.6149, 0.2183, 0.8168], ["O", 0.5543, 0.5661, 0.8947], ["Ta", 0.2412, 0.2911, 0.9438], ["O", 0.1308, 0.3115, 0.8157], ["Ta", 0.5321, 0.7004, 0.5748]]}, "definitions": "The barrier for holes is the channel's valence edge less the insulator's, and that for electrons is the insulator's conduction edge less the channel's. By our own rule, the glass's valence edge passes over one filled level for every 20 anions, which in oxides usually puts it 0.2 to 0.7 eV under the highest, and with nitrogen can put it further. Its conduction edge passes over up to as many empty levels that are spread over fewer than ten atoms.", "run_times": ["r²SCAN and HSE06 on the channel's crystal in our DFT code (8 atoms): 44 s on 16 vCPUs (Intel Xeon).", "melt, quench and vibrations of the glass with PET-MAD, 6 runs (96 atoms): 1,197 to 1,975 s each on 4 vCPUs (AMD EPYC).", "r²SCAN relaxation of the glass in our DFT code, 6 runs (96 atoms): 202 to 640 s each on 16 vCPUs (AMD EPYC, Intel Xeon).", "levels of the glass in our DFT code, once with HSE06 and twice with dielectric-dependent PBE0, 6 runs (96 atoms): 179 to 404 s each on 16 vCPUs (AMD EPYC, Intel Xeon).", "melt and quench of the insulator on the channel with PET-MAD, 10 runs (232 atoms): 652 to 1,073 s each on 16 vCPUs (AMD EPYC, Intel Xeon).", "r²SCAN relaxation of the stack in our DFT code, 10 runs (232 atoms): 427 to 1,250 s each on 16 vCPUs (AMD EPYC, Intel Xeon)."]}